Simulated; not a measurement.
{"formula": "LiBH4", "space_group": "Pnma", "property": "relaxed structure and ground state", "method": {"name": "optB86b-vdW", "program": "VASP 6.6.1", "in_general": "The crystal is relaxed with density functional theory in VASP, a plane-wave PAW code, using optB86b-vdW, a nonlocal van der Waals functional, with spin. DFT starts from a learned potential's guess (PET-MAD or PET-OMat) where that lies near the starting structure, and from the starting structure too where the guess goes far. A few collinear magnetic orders are tried wherever a moment survives, and the relaxation keeps the starting symmetry unless such an order lowers it. All this is at 0 K, for perfectly ordered crystals, without zero-point energy, spin–orbit coupling or a Hubbard U. VASP gives the energies, forces and stresses, and our own optimiser moves the atoms and the cell, with the stress corrected for the finite cutoff."}, "structure": {"cell": {"a": 7.066, "b": 4.362, "c": 6.574}, "sites": [["Li", "4c", 0.1575, 0.25, 0.1122], ["B", "4c", 0.3057, 0.25, 0.4295], ["H", "4c", 0.4013, 0.25, 0.2725], ["H", "4c", 0.4089, 0.25, 0.5797], ["H", "8d", 0.2025, 0.0239, 0.4284]], "relaxed_in": "optB86b-vdW", "starting_structure": "a calculated one from the Materials Project", "before_relaxation": {"space_group": "Pnma", "cell": {"a": 6.951, "b": 4.338, "c": 6.62}, "sites": [["Li", "4c", 0.1598, 0.25, 0.1091], ["B", "4c", 0.3035, 0.25, 0.4283], ["H", "4c", 0.3998, 0.25, 0.2741], ["H", "4c", 0.4082, 0.25, 0.5756], ["H", "8d", 0.199, 0.0253, 0.4274]]}}, "values": {"volume_Å3_per_atom": 8.44, "density_g_per_cm3": 0.71, "formation_energy_eV_per_atom": -0.349, "band_gap_eV": 6.95, "least_direct_gap_eV": 6.97, "magnetic_order": "none"}, "notes_on_the_results": {"notes": ["Relaxed LiBH₄: space group Pnma, 24 atoms in the primitive cell, 8.44 Å³ per atom, 0.71 g/cm³", "Neighbours: Li has 9 H at 1.96 to 2.32 Å. B has 4 H at 1.23 Å. H1 has 1 B at 1.23 Å and 2 Li at 1.96 and 2.02 Å. H2 has 1 B at 1.23 Å and 3 Li (1 at 2.16 and 2 at 2.24 Å). H3 has 1 B at 1.23 Å and 2 Li at 1.97 and 2.32 Å. The shortest Li–B distance is 2.33 Å and Li–Li 3.45 Å.", "Formation energy: −0.349 eV per atom, from bcc Li (space group Im-3m), α-rhombohedral B (space group R-3m) and H₂ molecules.", "Magnetism: no moments survive from a start with parallel spins.", "Band gap (optB86b-vdW): 6.95 eV, indirect, from Γ to a point near k = (0, 0, 0.18). At their nearest, the two edges' k-points lie 0.17 Å⁻¹ apart. The least direct gap is 6.97 eV, at a point near k = (0, 0, 0.08). Here k is in the reciprocal axes of the conventional cell."]}, "run_times": {"this_calculation": ["VASP, optB86b-vdW single point, 2 runs (24 atoms): 30 s (24 k-points, spin-polarised, light settings) and 35 s (90 k-points) on 32 vCPUs (AMD EPYC).", "The learned potential PET-OMat, finite-difference Hessian to precondition DFT's relaxation (24 atoms): 8 s on 4 vCPUs (Intel Xeon).", "VASP, optB86b-vdW relaxation (24 atoms, 24 k-points, 3 steps): 60 s on 32 vCPUs (AMD EPYC).", "VASP, optB86b-vdW single point with band energies (24 atoms, 48 k-points, bands at 99 k-points): 47 s on 32 vCPUs (AMD EPYC).", "Together these used 92 vCPU-minutes."]}}